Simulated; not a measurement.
{"formula": "MnFe", "space_group": "Pmmn", "property": "magnetic moments under pressure", "method": {"name": "r²SCAN, from cells of slightly less and more volume with the shape and atoms relaxed, at 0 K", "program": "dft", "known_error": "In our tests of r²SCAN on three strongly magnetic metals, the net moment's fall with pressure was within 12% of the measured one in two of them, but three times too small in YFe₂, and in 29 crystals whose d ln m/d ln V was 1 or more, another meta-GGA found no magnetic order in half, and typically differed by a factor of two in the rest."}, "notes": ["r²SCAN can give V, Cr or Mn moments that are too large, or that the real metal lacks, and may then make it far too soft. In one test, on ten metals in which a third or more of the atoms were of those elements and had at least 1 μB, three bulk moduli were 24 to 43% below the measured ones, and the rest within 18%.", "The remaining notes are on the crystal's structure and ground state.", "r²SCAN puts the magnetic metals Cr, Fe and Co too low in energy beside many of their compounds, so one that has been made can seem unstable, most of all where that element is among its competing phases.", "r²SCAN can give a metal moments that are too large, or that the real one lacks, and can choose the wrong order.", "r²SCAN's large moments on Mn made several metals' volumes over 5% too large in our tests."], "caution": "The crystal's structure or ground state is in some doubt; see the notes after the results.", "values": {"log_moment_slope_with_log_volume": 0.79, "hydrostatic_bulk_modulus_GPa": 120}, "structure": {"origin_choice": 2, "cell": {"a": 3.023, "b": 3.972, "c": 4.189}, "sites": [["Mn", "2a", 0.25, 0.25, 0.0199], ["Fe", "2b", 0.25, 0.75, 0.4942]], "relaxed_in": "r²SCAN", "starting_structure": "a calculated one from the Open Quantum Materials Database"}, "ground_state": {"method": "r²SCAN", "program": "dft", "energy_above_hull_meV_per_atom": 48, "magnetic_order": "antiferromagnetic"}, "notes_on_the_results": {"notes": ["With 2% less and more volume (steps of 0.02 in ln V), and the shape and atoms relaxed, in the same magnetic order, the pressure changes by +2.50 and −2.30 GPa, which is a bulk modulus of 120 GPa. Each 1% of volume changes a by 0.40%, b by 0.27% and c by 0.33%.", "The integral of the spin density's size, which is 3.19 μB per atom, changes by −1.62% when squeezed and by +1.55% when stretched, so d ln m/d ln V is 0.79.", "The remaining notes are on the crystal's structure and ground state.", "The crystal's relaxation began in space group P-6m2 with 2 atoms in the primitive cell, and didn't keep that symmetry.", "Against the structure on which the magnetic orders were first compared, the lowest one's relaxation strains the crystal by up to 15.7% and shifts atoms by up to 0.40 Å."]}, "run_times": {"this_property": ["r²SCAN relaxation in a fixed cell, 6 runs (8 atoms, 880 k-points, spin-polarised): from 10 s (1 step) to 28 s (4 steps) on 16 vCPUs (AMD EPYC), summing to 2.1 min."]}}